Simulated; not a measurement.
{"formula": "EuZnAsF", "space_group": "P4/nmm", "property": "orbital make-up of the electronic states", "method": {"name": "r²SCAN, with Löwdin's projections of the states", "program": "our DFT code", "known_error": "In our tests on 61 crystals, our DFT code and VASP agreed within 0.05 eV on a centre and 1 point on a share nine times in ten, but another choice of orbitals often changes a share by 10 to 60% of itself, and typically moves a centre by 0.1 eV, or by 0.3 for an early metal's d and 0.7 for a metal's p."}, "notes": ["Our DFT code projects the states on free atoms' orbitals, made orthogonal by Löwdin's method, and our own script averages over energy, so counts and shares are approximate.", "A shell's centre is the mean energy of the middle 80% of its filled states, over all its element's atoms, and its marks are the means around their 10% and 90% points. Its count includes its share of the bonds, so a formally empty shell has one too.", "What a shell has below the lowest energy that is counted, as in the 2s bands of N, O and F, is left out, so its count can be short.", "In our tests against measurement (in arXiv:1505.05245 and arXiv:2007.11150), r²SCAN put the d states of Zn and Cd 1.6 to 3.2 eV too high.", "Energies are from the valence-band top, and states are counted down to −12 eV, or −17 for Zn 3d and As 4s. A shell may have gaps between its marks, so its centre is a mean and needn't be a level. Weight in a distant band can pull a mark far out, and the centre too.", "The shares of the highest filled and the lowest empty state are means over any states that are degenerate with them. Those within 0.3 eV can differ, since a flatter band nearby can outweigh that state.", "The d shell of Eu is wide enough to take in part of the neighbours' states, so its weight in the filled states can be too high.", "These states are calculated without spin–orbit coupling, which would split Eu 4f.", "The remaining notes are on the crystal's structure and ground state.", "r²SCAN can make the volume of a compound of divalent Eu 5% too small.", "r²SCAN puts europium's filled 4f states too high, so the real gap may be much wider than r²SCAN's.", "r²SCAN can choose the wrong magnetic order, or give one to a crystal that really has none."], "caution": "Some of these results are doubtful; see the notes after them.", "structure": {"origin_choice": 2, "cell": {"a": 4.072, "c": 8.969}, "sites": [["Eu", "2c", 0.25, 0.25, 0.3402], ["Zn", "2a", 0.75, 0.25, 0], ["As", "2c", 0.25, 0.25, 0.8275], ["F", "2b", 0.75, 0.25, 0.5]], "relaxed_in": "r²SCAN", "starting_structure": "a calculated one from the Open Quantum Materials Database"}, "values": {"filled_shells": {"Eu 5d": {"electrons_per_atom": 1.0, "centre_eV": -5.37, "lower_mark_eV": -8.3, "upper_mark_eV": -1.7}, "Eu 4f": {"electrons_per_atom": 6.9, "centre_eV": -0.11, "lower_mark_eV": -0.2, "upper_mark_eV": 0.0}, "Zn 3d": {"electrons_per_atom": 10.0, "centre_eV": -8.39, "lower_mark_eV": -8.7, "upper_mark_eV": -8.1}, "As 4s": {"electrons_per_atom": 1.6, "centre_eV": -11.78, "lower_mark_eV": -12.8, "upper_mark_eV": -6.9}, "As 4p": {"electrons_per_atom": 4.3, "centre_eV": -3.58, "lower_mark_eV": -6.4, "upper_mark_eV": -1.9}, "F 2p": {"electrons_per_atom": 5.5, "centre_eV": -7.33, "lower_mark_eV": -7.9, "upper_mark_eV": -6.7}}, "shares_within_0.3_eV_of_the_valence_band_top_percent": {"Eu 4f": 98, "As 4p": 1, "Eu 5d": 1, "the rest": 1}, "shares_within_0.3_eV_of_the_conduction_band_bottom_percent": {"Eu 4f": 32, "Eu 5d": 13, "As 4p": 3, "F 2p": 1, "Zn 3d": 1, "the rest": 50}, "shares_of_the_highest_filled_state_percent": {"Eu 4f": 97, "As 4p": 1, "Eu 5d": 1, "F 2p": 1}, "shares_of_the_lowest_empty_state_percent": {"Eu 4f": 58, "Eu 5d": 8, "the rest": 33}}, "ground_state": {"method": "r²SCAN", "program": "our DFT code", "energy_above_hull_meV_per_atom": 0, "magnetic_order": "antiferromagnetic"}, "notes_on_the_results": {"notes": ["The rest of the states lies in shells that aren't named, such as most elements' outer s, or in no orbital, as between the atoms. At the conduction-band bottom it is so large that the named shells are a poor description. Most metals' empty p shells aren't projected on, so their neighbours' counts and shares take in part of that weight.", "The remaining notes are on the crystal's structure and ground state.", "Going by its formulas, the lowest mixture of competing phases holds more trivalent Eu than the crystal does. r²SCAN binds that ion too weakly, and so puts the crystal too low against that mixture."]}, "run_times": {"this_property": ["Our DFT code, r²SCAN single point with density of states (16 atoms, 100 k-points, 700-point k-mesh for the density of states, spin-polarised): 76 s on 16 vCPUs (AMD EPYC)."]}}